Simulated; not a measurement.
{"formula": "MgB2", "space_group": "P6/mmm", "property": "relaxed structure and ground state", "method": {"name": "revPBE+D3", "program": "dft", "in_general": "The crystal is relaxed with density functional theory in a plane-wave PAW code, using revPBE+D3, with spin. That is revPBE, a GGA functional, with the D3(BJ) correction for dispersion forces. DFT starts from a learned potential's guess (PET-MAD or PET-OMat) where that lies near the starting structure, and from the starting structure too where the guess goes far. A few collinear magnetic orders are tried wherever a moment survives, and the relaxation keeps the starting symmetry unless such an order lowers it. All this is at 0 K, for perfectly ordered crystals, without zero-point energy, spin–orbit coupling or a Hubbard U."}, "values": {"volume_Å3_per_atom": 9.16, "density_g_per_cm3": 2.77, "formation_energy_eV_per_atom": -0.227, "band_gap_eV": 0.0, "magnetic_order": "none"}, "structure": {"cell": {"a": 3.036, "c": 3.443}, "sites": [["Mg", "1a", 0, 0, 0], ["B", "2d", "1/3", "2/3", 0.5]], "relaxed_in": "revPBE+D3", "starting_structure": "a measured one from the Crystallography Open Database", "before_relaxation": {"space_group": "P6/mmm", "cell": {"a": 3.085, "c": 3.523}, "sites": [["Mg", "1a", 0, 0, 0], ["B", "2d", "1/3", "2/3", 0.5]]}}, "measured": ["Measured at an unlisted temperature: a = 3.085 Å and c = 3.523 Å (J. Appl. Chem. USSR, engl. trans. 44, 970, 1971; COD 1000026). The relaxed volume is 5.3% smaller."], "notes_on_the_results": {"notes": ["Relaxed MgB₂: space group P6/mmm, 3 atoms in the primitive cell, 9.16 Å³ per atom, 2.77 g/cm³", "Neighbours: Mg has 12 B at 2.46 Å and 6 Mg at 3.04 Å. B has 3 B at 1.75 Å and 6 Mg at 2.46 Å.", "Formation energy: −0.227 eV per atom, from hcp Mg (space group P6_3/mmc) and α-rhombohedral B (space group R-3m).", "Magnetism: no moments survive from a start with parallel spins.", "Band gap (revPBE+D3): none, so it is a metal. The density of states at the Fermi level, averaged over about 0.1 eV, is 0.23 per eV per atom."]}, "run_times": {"this_calculation": ["revPBE+D3 single point, 3 runs (3 atoms): from 1 s (448 k-points, spin-polarised) to 2 s (1,440 k-points, spin-polarised, light settings) on 4 vCPUs (Intel Xeon), summing to 4 s.", "revPBE+D3 relaxation, 2 runs (3 atoms): 3 s (1,584 k-points, 6 steps) and 24 s (9,196 k-points, 4 steps) on 4 vCPUs (Intel Xeon).", "revPBE+D3 single point with band energies (3 atoms, 2,028 k-points, bands at 538 k-points): 2 s on 4 vCPUs (Intel Xeon).", "s-dftd3, D3 dispersion energies at several volumes (3 atoms): 2 s on 4 vCPUs (AMD EPYC).", "Together these used 2.3 vCPU-minutes."]}}